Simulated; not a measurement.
{"formula": "MnPt3Se8", "space_group": "R-3m", "property": "refractive index and optical absorption", "method": {"name": "r²SCAN+rVV10 by independent particles, moved to HSE06's gap, without excitons, local fields, phonons or spin–orbit coupling", "program": "dft", "known_error": "In our test on PbTe, whose gap spin–orbit coupling nearly closes, this method falsely made it a solar cell of 28% efficiency."}, "notes": ["The shift exceeds the gap that it corrects, so the strength of the absorption near the edge is uncertain. Where that absorption is strong, the index is uncertain too, even at long wavelengths. In a magnet one shift for all transitions is crude, and those within an ion's own shell, which colour many such crystals, are missing. Its magnetic order, with its orbitals, has less symmetry than the given structure, and so adds to any difference between polarisations. Domains, or warmth, would average that part out. Local fields would lower the index and the absorption most for light polarised perpendicular to its layers. In our tests on four layered semiconductors, that index less the one within the layers was 0.2 to 0.6 too high, so a large birefringence may be half the real one, and a small one many times too small or of the wrong sign. If p, d or f levels of Pt form a band edge, spin–orbit coupling mixes them, which can brighten a weak or forbidden transition, though not one that parity forbids, and can shrink the spread between polarisations.", "Spin–orbit coupling, which is left out, may change the gap and this spectrum.", "HSE06 can hold up moments and open a false gap in a compound that is really a metal, as many with one d electron or a mixed valence are.", "The onsets share the error of HSE06's gap. In our tests on 44 magnetic insulators of 3d metals, HSE06 missed the measured gap, mostly an edge of absorption, by 0.7 eV on average, and was usually too wide.", "The remaining notes are on the crystal's structure and ground state.", "r²SCAN+rVV10 can choose the wrong magnetic order, or give one to a crystal that really has none."], "caution": "Some of these results are doubtful; see the notes after them.", "structure": {"cell": {"a": 7.307, "c": 17.502}, "sites": [["Mn", "3a", 0, 0, 0], ["Pt", "9e", 0.5, 0, 0], ["Se", "6c", 0, 0, 0.2569], ["Se", "18h", 0.1659, 0.8341, 0.0774]], "relaxed_in": "r²SCAN+rVV10", "starting_structure": "a calculated one from the Alexandria database"}, "values": {"refractive_index_at_long_wavelengths": 3.95, "electronic_permittivity": 15.6, "refractive_index_at_589_nm": 4.32, "refractive_index_at_589_nm_by_polarisation": {"across c": 4.69, "along c": 3.46}, "birefringence_at_long_wavelengths": 0.634, "birefringence_at_589_nm": 1.263, "abbe_number": null, "onset_of_direct_absorption_at_1_per_μm_eV": 0.93, "onset_above_band_gap_eV": 0.77, "onset_of_direct_absorption_at_10_per_μm_eV": 1.45, "direct_absorption_at_589_nm_per_μm": 44, "efficiency_of_an_ideal_solar_cell_0.5_μm_thick_by_direct_absorption_percent": 0.4}, "ground_state": {"method": "r²SCAN+rVV10", "program": "dft", "energy_above_hull_meV_per_atom": 28, "magnetic_order": "antiferromagnetic"}, "notes_on_the_results": {"notes": ["Spin–orbit coupling takes much of r²SCAN+rVV10's gap, so this spectrum, which lacks it, may be far from the real one.", "Every transition is moved up by 0.35 eV, which makes the least direct gap 0.58 eV, as in HSE06. The band gap in HSE06 is 0.16 eV, and without phonons nothing is absorbed between the two.", "The transition across r²SCAN+rVV10's least direct gap is weak: its Kane energy 2|p|²/m is 0.01 eV, as a mean over polarisations (0.00 across c and 0.03 along c). The first transition at that point whose mean Kane energy is 1 eV or more lies 1.19 eV higher.", "Direct absorption that is under 1 per μm, but can still matter in a thick piece, begins at the least direct gap of 0.58 eV.", "Some polarisation reaches 1 per μm at 0.88 eV, and at 1.03 eV all of them do, a spread of 0.16 eV. By axis, it is first reached at 1.01 eV across c and 0.88 eV along c.", "Up to 8 eV, the mean ε₂, smoothed, has peaks of 17 at 2.1 eV and 7.2 at 7.0 eV.", "Light of 589 nm lies above the direct gap, so the index there is the real part of a complex one, which we haven't tested and which can change fast with the wavelength. The mean index doesn't rise from 656 nm to 486, where it is 4.60 and 3.75, so it has no Abbe number.", "Sunlight (AM1.5G) offers 69.0 mA/cm² above the band gap of 0.16 eV, of which a film 500 nm thick on a mirror, with no reflection at its front, absorbs 50.6 by direct transitions. With only the radiative loss of a perfect absorber with that gap, a film's efficiency would be 0.4%. With so indirect a gap a real film also absorbs with a phonon's help, as silicon does, and could be far more efficient. That is as uncertain as the absorption near the edge.", "The order of its spins splits polarisations that the given structure makes alike, so the spread of the onsets is unsure, and the birefringence may owe something to that order.", "The remaining notes are on the crystal's structure and ground state.", "Calculated moments can open a gap as narrow as this crystal's in one that is really a metal, as r²SCAN's do in TaSe₂, though a real gap may also be wider."]}, "run_times": {"this_property": ["HSE06 single point with band energies, 2 runs (24 atoms, 18 k-points, spin-polarised): 95 s (bands at 5 k-points) and 2.6 min (bands at 7 k-points) on 32 vCPUs (AMD EPYC).", "PBEsol+U single point, 6 runs (24 atoms, 4 k-points, spin-polarised): 18 to 24 s each on 4 vCPUs (AMD EPYC), summing to 2.1 min.", "PBEsol+U search for the lowest filling of the orbitals (24 atoms, 4 k-points, spin-polarised, light settings): 40 s on 4 vCPUs (AMD EPYC).", "HSE06 single point with band energies (24 atoms, 18 k-points, bands at 5 k-points, spin-polarised): 8.5 min on 32 vCPUs (AMD EPYC).", "r²SCAN+rVV10 single point with independent-particle optics, 2 runs (24 atoms, 216 k-points, spin-polarised): 2.6 min (1 k-point for the optics, 70 empty bands) and 1.7 h (141 empty bands) on 16 vCPUs (AMD EPYC).", "Together these used 34 vCPU-hours."]}}